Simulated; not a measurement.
{"formula": "Sr2RhSb2", "space_group": "C2/m", "property": "electric field gradients and quadrupole couplings", "method": {"name": "r²SCAN+rVV10", "program": "dft", "known_error": "In our tests on 74 crystals, 83 quadrupole couplings of various elements lay typically 10% from the measured ones, and within 25% four times in five, though small ones can be far off."}, "notes": ["The gradients are for atoms at rest. Vzz is the tensor's principal value of largest size. A coupling is the size of eQVzz/h, for the isotope's tabulated quadrupole moment Q (Stone, IAEA, INDC(NDS)-0833, 2021). A site's number counts its element's sites in the structure's order.", "Spin–orbit coupling is left out, which can move the gradients at and beside Sb. In our tests it moved some heavy elements' by next to nothing, and Bi's in Bi₂Se₃ by over half."], "caution": "Some of these results are doubtful; see the notes after them.", "structure": {"cell": {"a": 11.807, "b": 4.576, "c": 12.024, "beta": 118.88}, "sites": [["Sr", "4i", 0.0087, 0, 0.1577], ["Sr", "4i", 0.1727, 0, 0.6108], ["Rh", "4i", 0.2932, 0, 0.1473], ["Sb", "4i", 0.3212, 0, 0.9368], ["Sb", "4i", 0.4771, 0, 0.6428]], "relaxed_in": "r²SCAN+rVV10", "starting_structure": "a calculated one from the Alexandria database"}, "values": {"sites": {"Sr1": {"Vzz_1e21_V_per_m2": 4.09, "asymmetry": 0.1, "isotope": "87Sr", "quadrupole_coupling_size_MHz": 30.2, "highest_NQR_line_MHz": 5.02}, "Sr2": {"Vzz_1e21_V_per_m2": -2.07, "asymmetry": 0.37, "isotope": "87Sr", "quadrupole_coupling_size_MHz": 15.3, "highest_NQR_line_MHz": 2.52}, "Rh": {"Vzz_1e21_V_per_m2": 3.27, "asymmetry": 0.53}, "Sb1": {"Vzz_1e21_V_per_m2": 15.7, "asymmetry": 0.46, "Vzz_axis": "at 77° to its shortest bond (to Rh)", "isotope": "121Sb", "quadrupole_coupling_size_MHz": 206, "highest_NQR_line_MHz": 59.6}, "Sb2": {"Vzz_1e21_V_per_m2": -7.73, "asymmetry": 0.93, "Vzz_axis": "along b", "isotope": "121Sb", "quadrupole_coupling_size_MHz": 101, "highest_NQR_line_MHz": 27.2}}}, "ground_state": {"method": "r²SCAN+rVV10", "program": "dft", "energy_above_hull_meV_per_atom": 80, "magnetic_order": "none"}, "notes_on_the_results": {"notes": ["By Löwdin's projections, Sb1's p orbital along the axis of Vzz holds 1.06 electrons, and the two across it 1.18 each on average; Sb2's p orbital along the axis of Vzz holds 1.32 electrons, and the two across it 1.24 each on average. These counts move charge from anions to cations, so they compare only between sites with like neighbours, and to about 0.03 electron. In our tests an imbalance of under 0.2 electron followed the gradient poorly.", "At Sr1, Sr2 and Rh, a coarser mesh of k-points may change the gradient by up to a quarter, or by 0.04 × 10²¹ V/m² where it is small.", "Where the asymmetry is near 1, Vzz's sign and axis say little."]}, "run_times": {"this_property": ["r²SCAN+rVV10 single point with electric field gradients, 2 runs (10 atoms): 37 s (800 k-points) and 44 s (1,512 k-points) on 16 vCPUs (AMD EPYC).", "r²SCAN+rVV10 single point (10 atoms, 384 k-points): 25 s on 16 vCPUs (AMD EPYC).", "Together these used 28 vCPU-minutes."]}}